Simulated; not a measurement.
{"property": "core-level binding energies and their shifts (XPS)", "surface": "bare Cu(111)", "species": "SbCl3 (antimony trichloride), after a reaction on the surface. It is split into Sb (bonded to the surface's Cu) and 3 × Cl (bonded to the surface's Cu). Within the adsorbate 3 Sb–Cl bonds opened.", "structure_from": "r²SCAN+rVV10 in our DFT code relaxed it, after a search with a learned potential. That search was for the whole adsorbate and met this product on the way, so other products may lie lower, and the barrier to it wasn't calculated. In that functional it lies at -4.02 eV from the clean slab and the free adsorbate.", "series": ["Core levels of the products of the adsorption of compounds of Sb on bare Cu(111), changing the ligands", "Core levels of the products of the adsorption of the compounds MCl3 on bare Cu(111), changing the central atom M", "Core levels of the products of the adsorption of SbCl3 on the metals, nitrides and oxides that meet in selective deposition, changing the surface"], "slab": "The slab was cut from the bulk crystal, with 4 atomic layers. The lowest 2 are held at the bulk's places. Here its cell has 64 Cu, Sb and 3 Cl in all, on 0.88 nm², which makes 1.14 of the added species per nm².", "definition": "A binding energy is the energy that takes one electron out of that atom's core shell, with the other electrons relaxed and the nuclei held, as in the main line of an X-ray photoelectron spectrum (XPS). It counts from the Fermi level. For a shift from a gas, the clean face's work function is added. A shift is this line less the other, so that a positive one is a higher binding energy. Its initial-state part is the change in the depth of the shell's Kohn–Sham level without a hole, and its final-state part is the rest, which is negative where the hole is better screened. Satellites, multiplets and vibrations are left out.", "method": "Plane-wave PAW DFT in VASP 6.6.1, in r²SCAN, RPBE and PBEsol, all on that one structure, with a cutoff of 450 eV, real-space projectors, Gaussian smearing of 0.15 eV, a shifted 4×4 mesh, and the Coulomb kernel cut off across the vacuum. The PAW files are Cu, Sb_d_GW and Cl_GW. Each energy is the difference of two self-consistent total energies, with and without the hole (ΔSCF). The hole is spherical and has no spin, and the rest of the core is frozen. The runs have no spin. The electron goes to the Fermi level. Our own classical correction, for a charge and its mirror image with the calculated dipole, takes out the repulsion of the hole's periodic images. Charges are Bader's, from critic2, and count the hole's own. They're only a rough guide to a shift, since a hole makes its atom's basin swell, and the border between two atoms of one element moves easily. So a species' gain of Bader electrons overstates what the hole draws from the slab, most of all where its atom is bonded to the surface. A bond here is a distance within about 0.4 Å of the sum of two covalent radii.", "scale": "The calculation gives only differences, so each functional is made to match one measured line of each element, which no shift depends on: Sb 3d5/2 at 528.2 eV from the Fermi level in antimony (as given by the X-Ray Data Booklet); Cl 2p3/2 at 207.39 eV in HCl gas (as given by Beach, 1985); Cu 2p3/2 at 932.7 eV from the Fermi level in copper (as given by the X-Ray Data Booklet).", "known_errors": "Our lab check was on faces of metals, clean and with atoms or small molecules. r²SCAN missed 19 measured shifts of the substrate's own top atoms by 0.07 eV on average, or 20% of their mean size (RPBE by 0.06 eV and PBEsol by 0.06 eV), and by 0.1 at most, and had the right sign in 15 of the 15 of 0.2 eV or more. It missed 34 binding energies by 0.20 eV on average, or 0.05% (RPBE by 0.26 eV and PBEsol by 0.27 eV), and by 0.7 at most. In a change of those from one species or surface to another it missed by 0.29 eV, or 23% of the changes' mean size. That met our own marks. It had no case like this one, with such a species on this sort of substrate, so these values' errors may be larger. The scale of Sb is set in a metallic crystal, and carries over to other materials less well. On such scales r²SCAN's binding energies of gases were off from measurements by -0.1 to +0.1 eV for Sn, -1.2 to -0.3 eV for Ti, -1.1 to -0.3 eV for Cr, +0.3 to +0.4 eV for Fe and +0.2 to +0.9 eV for Co (at most 0.3%), and no other element was tested. A distance between such a line and another element's has that error too, and shifts between like compounds should be surer. On the molecules by which we chose the PAW files, r²SCAN's shifts differed on average from those of all-electron PySCF, whose whole core relaxes, by 0.01 eV for Sb (0%; 3 molecules; 0.03 eV in the final-state part alone), 0.09 eV for Cl (3%; 7 molecules; 0.03 eV in the final-state part alone) and 0.09 eV for Cu (16%; 3 molecules; 0.10 eV in the final-state part alone). In tests on Al, Cu or Ru, a line moved by 0.02 eV on average and 0.07 at most with the holes twice as far apart, at the same coverage (6 holes, in PBEsol); by 0.01 eV on average and 0.02 at most with a finer k-mesh (6 holes, in PBEsol); by 0.04 eV on average and 0.14 at most with a cutoff of 600 eV and exact projectors (6 holes, in r²SCAN). At the top of a tall species the holes' distance moved one by 0.11 eV. No thicker slab of a metal was tested. No shift of a surface species from a free molecule was checked against measurements, and such a one also has the error of the face's vacuum level. The lines are for this coverage, and include the field of the species in the other cells. In three PBEsol tests outside metals, a quarter of the coverage moved a line by 0.14 to 0.37 eV, or 14 to 27% of the species' change to the vacuum level. A line also depends on its structure: bonds 0.02 Å shorter moved one molecule's Hf 4f by 0.22 eV.", "substrate": {"about": "Its own lines are of a hole in a supercell of 64 atoms of the bulk crystal, at the slab's calculated lattice. The scales' crystals have lattices of their own, so even a pure metal's line can differ a little from the one that sets its scale.", "binding_energy_eV": {"Cu 2p3/2": {"r²SCAN": 932.8, "RPBE": 932.81, "PBEsol": 932.81}}, "clean_face's_work_function_eV": {"r²SCAN": 4.85, "RPBE": 4.61, "PBEsol": 4.92}, "work_function_with_the_species_in_r²SCAN_eV": 5.11}, "lines": [{"line": "Sb 3d5/2", "atom": "Sb1", "which_is": "Sb, bonded to 3 Cu of the surface", "atoms_like_it_with_itself": 1, "bond_lengths_ang": {"surface Cu": [2.5, 2.51, 2.51]}, "height_over_the_clean_face's_outermost_heavy_atom_ang": 2.0, "binding_energy_eV": {"r²SCAN": 526.94, "RPBE": 527.1, "PBEsol": 527.19}, "in_r²SCAN": {"bader_charge_without_and_with_the_hole_e": [0.12, -0.16], "species'_gain_of_bader_electrons_with_the_hole": 1.28, "correction_for_the_hole's_images_already_included_eV": 0.0}}, {"line": "Cl 2p3/2", "atom": "Cl2", "which_is": "Cl, bonded to 3 Cu of the surface", "atoms_like_it_with_itself": 3, "bond_lengths_ang": {"surface Cu": [2.33, 2.34, 2.4]}, "height_over_the_clean_face's_outermost_heavy_atom_ang": 1.9, "binding_energy_eV": {"r²SCAN": 198.31, "RPBE": 198.39, "PBEsol": 198.41}, "in_r²SCAN": {"bader_charge_without_and_with_the_hole_e": [-0.53, -0.02], "species'_gain_of_bader_electrons_with_the_hole": 0.61, "range_of_the_like_atoms'_initial-state_shifts_from_this_one_eV": [-0.04, 0.01], "correction_for_the_hole's_images_already_included_eV": -0.01}}, {"line": "Cu 2p3/2", "atom": "Cu3", "which_is": "surface Cu bonded to 9 Cu, and to Cl of the species", "atoms_like_it_with_itself": 9, "bond_lengths_ang": {"Cu": "2.47 to 2.58", "species Cl": [2.37]}, "height_over_the_clean_face's_outermost_heavy_atom_ang": 0.0, "binding_energy_eV": {"r²SCAN": 932.65, "RPBE": 932.65, "PBEsol": 932.65}, "shifts": [{"from": "the substrate's own line", "eV": {"r²SCAN": -0.15, "RPBE": -0.16, "PBEsol": -0.16}, "initial-state_part_in_r²SCAN_eV": -0.35, "final-state_part_in_r²SCAN_eV": 0.2}], "in_r²SCAN": {"bader_charge_without_and_with_the_hole_e": [0.14, 0.64], "range_of_the_like_atoms'_initial-state_shifts_from_this_one_eV": [-0.09, 0.02], "correction_for_the_hole's_images_already_included_eV": 0.0}}, {"line": "Cu 2p3/2", "atom": "Cu4", "which_is": "surface Cu bonded to 9 Cu, and to Sb of the species", "atoms_like_it_with_itself": 3, "bond_lengths_ang": {"Cu": "2.44 to 2.62", "species Sb": [2.51]}, "height_over_the_clean_face's_outermost_heavy_atom_ang": 0.0, "binding_energy_eV": {"r²SCAN": 932.88, "RPBE": 932.9, "PBEsol": 932.9}, "shifts": [{"from": "the substrate's own line", "eV": {"r²SCAN": 0.08, "RPBE": 0.09, "PBEsol": 0.09}, "initial-state_part_in_r²SCAN_eV": 0.12, "final-state_part_in_r²SCAN_eV": -0.04}], "in_r²SCAN": {"bader_charge_without_and_with_the_hole_e": [-0.08, 0.42], "correction_for_the_hole's_images_already_included_eV": 0.0}}], "agreement_of_the_functionals": {"shifts_whose_sign_they_agree_on": 1, "shifts_whose_sign_they_disagree_on": 0, "other_shifts_within_0.1_eV_of_zero_in_one_or_more": 1, "their_mean_span": "0.01 eV, or 11% of the shifts' mean size"}, "clean_face's_top_atoms'_binding_energies_in_r²SCAN_eV": ["Cu bonded to 9 Cu, 0.0 Å deep: 932.48", "Cu bonded to 12 Cu, 2.0 Å deep: 932.77"], "structure": {"about": "In Å, with z along the outward normal. The atoms with lines are numbered, and the rest of the species and the slab's nearest atoms follow.", "cell_ang": [[10.07, 0.0, 0.0], [-5.035, 8.721, 0.0], [0.0, 0.0, 19.0]], "atoms": ["Sb1 0.00 0.00 0.00", "Cl2 3.86 -2.23 -0.11", "Cu3 -0.01 -5.83 -1.95", "Cu4 1.29 0.78 -2.00", "Cl 1.23 -5.05 -0.10", "Cl -2.56 -4.33 -0.11", "Cu 3.77 -3.65 -1.95", "Cu 5.05 -1.39 -1.94", "Cu 1.23 -3.61 -1.95", "Cu -2.53 -5.83 -1.93", "Cu -3.81 -3.61 -1.97", "Cu -1.28 -3.59 -1.95", "Cu 2.51 -5.82 -1.93", "Cu 2.45 -1.39 -1.87", "Cu 2.51 1.49 -4.01", "Cu -1.26 -7.96 -2.02", "Cu -0.02 2.88 -1.98", "Cu 0.00 -7.24 -4.01", "Cu 1.24 -7.99 -2.01", "Cu 1.27 -0.72 -4.00", "Cu 0.00 1.46 -4.03", "Cu -1.26 -5.07 -3.98", "Cu -0.03 -1.48 -2.02", "Cu -1.32 0.77 -1.99", "Cu 1.26 -5.07 -4.00", "Cu -2.51 -1.39 -1.97", "Cu 1.26 3.65 -4.00", "Cu -1.28 -9.45 -4.00", "Cu -2.52 1.49 -4.01", "Cu -0.02 -2.91 -3.99"]}, "run_times": ["the ground state of a slab in VASP, in PBEsol and then RPBE and then r²SCAN (68 atoms): 1,823 s on 16 vCPUs (AMD EPYC).", "a core hole of a slab in VASP, in PBEsol and then RPBE and then r²SCAN, 4 runs (68 atoms): 1,480 to 2,749 s each on 16 vCPUs (AMD EPYC)."]}